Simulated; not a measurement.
{"formula": "CsNaPuCl6", "space_group": "P-31c", "property": "relaxed structure and formation energy", "method": {"name": "r²SCAN+rVV10", "program": "dft", "known_error": "On compounds of Pa to Cm in our tests, with or without rVV10, it missed over 50 measured formation enthalpies by 0.07 to 0.08 eV per atom and 147 volumes by 2.2% on average."}, "notes": ["A learned potential took the relaxation's first steps, and DFT finished it. No distortion of lower symmetry was looked for, except any that an order of spins or orbitals brings, so the crystal may be unstable against one.", "The values with spin–orbit coupling rest on a further run, with no atom moved and the spins started along c. All the others leave it out. With Pa to Cm we haven't tested the coupling's effect on the formation energy against measurement, and it can differ much between functionals and between programs.", "The hull is built from a list of measured and predicted phases of these elements, in the same method. Most of those were relaxed by a learned potential and then loosely by DFT, which in a few left the potential's cell as it was.", "In our tests the cohesive energies of Th to Cm missed by up to 1 eV per atom.", "The density takes Pu's mass number as 244.", "The formation energy is relative to bcc Cs, bcc Na, distorted δ-Pu (not its usual form, antiferromagnetic in r²SCAN+rVV10, unlike the real metal) and Cl₂ molecules.", "Our list of phases has no other structure of this formula, so none was compared.", "A partly filled 5f shell has several states in r²SCAN, and a calculation can end in one that is up to 0.1 eV per atom above the lowest, with another gap and another ranking of the magnetic orders.", "The moments on plutonium are the spins alone, without the orbital moment, which opposes the spin and is usually as large or larger. The real moments on plutonium, and their order, may be quite different, or they may vanish.", "Plutonium has no stable isotope, so this crystal is radioactive.", "r²SCAN+rVV10 can choose the wrong magnetic order, or give one to a crystal that really has none."], "caution": "Some of these results are doubtful; see the notes after them.", "values": {"formation_energy_eV_per_atom": -2.209, "energy_above_hull_meV_per_atom": 43, "cohesive_energy_eV_per_atom": 3.71, "band_gap_eV": 1.24, "gap_is_direct": false, "least_direct_gap_eV": 1.27, "density_g_per_cm3": 3.18, "volume_Å3_per_atom": 35.51, "magnetic_order": "ferromagnetic", "kind_of_order_is_decided_in_this_method": false, "net_moment_μB_per_formula_unit": 4.0, "formation_energy_with_spin_orbit_eV_per_atom": -2.221, "band_gap_with_spin_orbit_eV": 1.14, "dimensions_of_bonding": 3, "is_polar": false, "nearest_neighbours_Å": {"Pu–Cl": 2.6, "Na–Cl": 2.76, "Cs–Cl": 3.43}, "neighbours": {"Cs": "6 Cl at 3.43 Å [CsCl₆ octahedron, angles 82 to 98°]", "Na": "6 Cl at 2.76 Å [NaCl₆ octahedron, angles 79 to 95°]", "Pu": "6 Cl at 2.60 Å [PuCl₆ octahedron, angles 85 to 95°]", "Cl": "1 Pu at 2.60 Å, 1 Na at 2.76 Å and 1 Cs at 3.43 Å"}, "lowest_mixture_of_other_formulas": [{"formula": "Cs2PuCl6", "space_group": "P-3m1", "share_of_atoms": 0.5, "formation_energy_eV_per_atom": -2.354, "structure_is_from": "the Materials Project"}, {"formula": "PuCl4", "space_group": "C2/c", "share_of_atoms": 0.278, "formation_energy_eV_per_atom": -2.151, "structure_is_by_analogy": true}, {"formula": "NaCl", "space_group": "Fm-3m", "share_of_atoms": 0.222, "formation_energy_eV_per_atom": -2.147, "structure_is_from": "the Materials Project"}], "energy_above_that_mixture_meV_per_atom": 43}, "structure": {"cell": {"a": 7.037, "c": 14.905}, "sites": [["Cs", "2b", 0, 0, 0], ["Na", "2c", "1/3", "2/3", 0.25], ["Pu", "2d", "2/3", "1/3", 0.25], ["Cl", "12i", 0.0173, 0.3783, 0.6497]], "relaxed_in": "r²SCAN+rVV10", "before_relaxation": {"source": "a calculated one from the Alexandria database", "space_group": "P-31c", "cell": {"a": 7.207, "c": 15.244}, "sites": [["Cs", "2b", 0, 0, 0], ["Na", "2c", "1/3", "2/3", 0.25], ["Pu", "2d", "2/3", "1/3", 0.25], ["Cl", "12i", 0.0264, 0.3831, 0.6514]]}}, "notes_on_the_results": {"notes": ["A run with spin–orbit coupling can settle in several states, so it was started both afresh and from the saved density of a run without the coupling. The two ended 2 meV per Pu atom apart, which is too close to rank. The values with the coupling are those of the start from the density, and the fresh start had a gap of 1.35 eV. These starts can't rule out a still lower state. Each run that read the density was on the DFT code, and its time includes a repeat of the run that saved it.", "Through its 6 Cl, Na shares edges with 3 Pu. Through its 6 Cl, Pu shares edges with 3 Na. That count leaves out Cs.", "The magnetic order is undecided, since the lowest states are too close to rank with confidence.", "A distortion to a lower symmetry strains the crystal by up to 2.0% and shifts atoms by up to 0.07 Å, which is averaged out in the structure that is given.", "The band gap is indirect, from Γ to M. Both edges of the gap belong to the majority spin. The least direct gap within one spin lies at Γ. r²SCAN puts the filled 5f levels of plutonium too high and the empty ones too low, so the real gap may be much wider than r²SCAN's, as it was by 1.5 to 2 eV in our tests of three dioxides."]}, "run_times": {"relaxation_and_ground_state": ["The learned potential PET-OMat, first guess at the structure, which DFT may not use (18 atoms): 8 s on 4 vCPUs (Intel Xeon).", "r²SCAN+rVV10 single point, 12 runs (spin-polarised): from 24 s (18 atoms, 32 k-points, light settings) to 5.0 min (36 atoms, 16 k-points, light settings) on 16 vCPUs, summing to 17 min.", "r²SCAN+rVV10 relaxation, 6 runs (spin-polarised): from 1.7 min (18 atoms, 75 k-points, 2 steps) to 30 min (36 atoms, 48 k-points, 2 steps) on 16 vCPUs, summing to 81 min.", "r²SCAN+rVV10 single point with band energies, 3 runs (18 atoms, spin-polarised): from 59 s (12 k-points, bands at 13 k-points) to 3.3 min (72 k-points, bands at 55 k-points) on 16 vCPUs, summing to 6.3 min.", "r²SCAN+rVV10+SOC single point with band energies, 2 runs (18 atoms, 12 k-points): 3.5 min (bands at 13 k-points) and 14 min (with a search for the band edges over many further k-points) on 16 vCPUs (AMD EPYC).", "r²SCAN+rVV10+SOC single point with band energies (18 atoms, 12 k-points, bands at 13 k-points): 21 min on 4 vCPUs (Intel Xeon).", "Together these used 34 vCPU-hours."]}}